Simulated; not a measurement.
{"formula": "KCuThS3", "space_group": "Cmcm", "property": "Seebeck coefficient against doping and temperature", "of": {"carriers": "electrons"}, "method": {"name": "Boltzmann equation at a constant relaxation time, on r²SCAN's bands with spin–orbit coupling", "program": "The DFT code and BoltzTraP2 26.3.1", "known_error": "In our only tests with gaps over 1 eV in r²SCAN, on three oxides and TiCoSb, whose gaps reach 2.2 eV, it fell short of all 14 measured coefficients, typically by a third. Our checks add no k-points between the lines that a note describes, so a value can occasionally be off by several times what they show, above all where many bands cross near an edge, as in a supercell."}, "notes": ["Each mass is that of one parabolic band with as many electrons and the same conductivity or Seebeck coefficient.", "The values without an axis are for grains of all orientations side by side.", "While one sign of carrier conducts, the coefficient depends on how the relaxation time changes with energy, and not on its length. The second set of values has scattering in proportion to the density of states, which in doped crystals missed measurements by more, nearly always falling short, and sometimes had the wrong sign.", "The highest power factor is sought among the dopings of 10¹⁷ to 10²¹ per cm³ that give the coefficient the carriers' own sign, and leave the Fermi level within 0.5 eV of the gap.", "Doping only moves the Fermi level in the static crystal's bands, which is crude at 10²¹ per cm³. Phonon drag and polarons are left out, and whether the crystal can be so doped or so heated isn't calculated.", "The remaining notes are on the crystal's structure and ground state.", "r²SCAN puts Cu's and Ag's filled d levels too high, so such a compound's gap is typically 0.6 to 1.1 eV too narrow, and can close."], "structure": {"cell": {"a": 4.085, "b": 13.931, "c": 10.594}, "sites": [["K", "4c", 0, 0.256, 0.25], ["Cu", "4c", 0, 0.5314, 0.25], ["Th", "4a", 0, 0, 0], ["S", "4c", 0, 0.936, 0.25], ["S", "8f", 0, 0.3747, 0.5701]], "relaxed_in": "r²SCAN", "starting_structure": "a measured one from the Crystallography Open Database"}, "values": {"net_doping_per_cm3": [1e+18, 1e+19, 1e+20, 1e+21], "seebeck_coefficient_microvolt_per_K": {"300 K": [-509, -313, -136, -36], "600 K": [-602, -404, -214, -70], "900 K": [-657, -459, -266, -100]}, "seebeck_coefficient_with_scattering_by_density_of_states_microvolt_per_K": {"300 K": [-458, -263, -93, -2], "600 K": [-544, -347, -158, -16], "900 K": [-594, -396, -203, -36]}, "seebeck_coefficient_by_axis_microvolt_per_K": {"a": {"300 K": [-510, -314, -137, -42], "600 K": [-606, -408, -219, -78], "900 K": [-664, -466, -273, -109]}, "b": {"300 K": [-506, -310, -132, -22], "600 K": [-592, -394, -203, -48], "900 K": [-640, -442, -247, -75]}, "c": {"300 K": [-511, -315, -139, null], "600 K": [-607, -409, -220, null], "900 K": [-662, -464, -270, null]}}, "conductivity_over_relaxation_time_1e18_per_ohm_m_s": {"300 K": [0.025, 0.25, 2.4, 17], "600 K": [0.022, 0.22, 2.2, 16], "900 K": [0.019, 0.19, 1.9, 14]}, "conductivity_over_relaxation_time_by_axis_1e18_per_ohm_m_s": {"a": {"300 K": [0.037, 0.37, 3.5, 27], "600 K": [0.034, 0.34, 3.3, 26], "900 K": [0.03, 0.3, 2.9, 23]}, "b": {"300 K": [0.023, 0.23, 2.2, 13], "600 K": [0.02, 0.2, 1.9, 11], "900 K": [0.016, 0.16, 1.5, 9.7]}, "c": {"300 K": [0.015, 0.15, 1.5, null], "600 K": [0.014, 0.14, 1.4, null], "900 K": [0.012, 0.12, 1.2, null]}}, "fermi_level_above_the_conduction_band_bottom_eV": {"300 K": [-0.09, -0.03, 0.06, 0.26], "600 K": [-0.23, -0.11, 0.02, 0.25], "900 K": [-0.41, -0.23, -0.04, 0.22]}, "conductivity_mass_in_electron_masses": {"300 K": [1.1, 1.1, 1.2, 1.6], "600 K": [1.3, 1.3, 1.3, 1.8], "900 K": [1.5, 1.5, 1.5, 2.0]}, "seebeck_mass_in_electron_masses": {"300 K": [1.1, 1.1, 1.1, 1.2], "600 K": [1.2, 1.2, 1.2, 1.2], "900 K": [1.2, 1.2, 1.2, 1.2]}, "highest_power_factor_over_relaxation_time_1e10_W_per_m_K2_s": {"300 K": 4.4, "600 K": 11, "900 K": 17}, "doping_at_that_power_factor_per_cm3": {"300 K": 1e+20, "600 K": 3e+20, "900 K": 4e+20}, "seebeck_coefficient_at_that_power_factor_microvolt_per_K": {"300 K": -138, "600 K": -148, "900 K": -162}, "gap_of_these_bands_eV": 2.24}, "ground_state": {"method": "r²SCAN", "program": "dft", "energy_above_hull_meV_per_atom": 0, "magnetic_order": "none"}, "notes_on_the_results": {"notes": ["The bands have a gap of 2.24 eV, against a gap of 2.26 eV without spin–orbit coupling. r²SCAN puts empty f bands too low and filled ones too high, so these results would be unreliable if the narrow f bands of Th lay near a band edge, which this calculation doesn't tell.", "Within 0.3 eV of their bottom, the conduction bands have minima at the zone-boundary point k = (0, 1, 0) (one valley). Here k is in the reciprocal axes of the conventional cell. Valleys with a barrier of under 15 meV between them count as one. Where two bands cross, the interpolation can make the crossing look like a valley.", "The sums count the calculated bands' states within 1.2 eV of the band edges, with BoltzTraP2's limit on the Fermi function's argument (fd._FD_XMAX) set to 60. For the second set, our script finds the mean squared velocity at each energy in bins of 0.005 meV, on up to eight randomly shifted k-meshes.", "BoltzTraP2 interpolated the bands from 264 k-points that symmetry leaves distinct, and misses further points near the edges by about 1 meV. The crystal's lattice planes lie up to 10.6 Å apart, so each k-point near a band edge was put on a line of 12 across the zone, at right angles to those planes. As a check, the sums were repeated with lines of half as many, and with a Fourier series that is smoother from one line to the next, each time with other random shifts. That changes the given tables of Seebeck coefficients and conductivities by 5% or less, with a coefficient's size taken as at least 86 μV/K and at most 500. Any that it changes by over 5%, or doesn't give, is null, as is an axis's coefficient wherever its conductivity is. So is any mass or power factor that rests on one, or itself changes by over 10%, or whose best doping isn't settled."]}, "run_times": {"this_property": ["r²SCAN+SOC single point with band energies, 3 runs (12 atoms, 48 k-points): from 13 s (bands at 8 k-points) to 27 s (bands at 78 k-points) on 16 vCPUs (AMD EPYC), summing to 59 s.", "r²SCAN+SOC single point with band energies (12 atoms, 48 k-points, bands at 178 k-points): 97 s on 16 vCPUs (Intel Xeon).", "BoltzTraP2, band interpolation and Boltzmann transport, 3 runs (12 atoms, 17 bands): from 13 s (264 irreducible k-points) to 19 s (154 irreducible k-points) on 4 vCPUs (AMD EPYC), summing to 49 s.", "BoltzTraP2, band interpolation and search for valleys (12 atoms, 17 bands, 92 irreducible k-points): 3 s on 4 vCPUs (AMD EPYC).", "Together these used 45 vCPU-minutes."]}}